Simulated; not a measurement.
{"film": "amorphous In–Ga–Zn oxide (In:Ga:Zn = 3:2:1)", "defect": "one added H", "series": "Added H atoms in amorphous In–Ga–Zn oxide (In:Ga:Zn = 3:2:1), from site to site", "method": "Plane-wave PAW DFT in our DFT code, at the one k-point (¼, ¼, ¼) and at the film's own fixed lattice. r²SCAN found the structures, with the middle of a smooth cutoff at 330 eV in the searches and then at 540 eV. HSE06, DD-PBE0 and HISS are single points at those structures, at 510 eV. DD-PBE0 has 1/ε∞ = 0.267 of exact exchange, by the film's calculated ε∞, and HISS is a double range-separated hybrid. An even number of electrons was relaxed without spin, and then tested for a lower magnetic state in r²SCAN, but in the hybrids only at saddles with a narrow gap. \"HSE06, relaxed\" is no single point, but has each structure converged again in HSE06. At each charge DFT relaxed starting structures about the site, and for a full shell that stayed there a learned potential proposed more. The lowest form at the site was taken, which needn't be the lowest in the cell. Where hops were searched, it then settled, step by step, into any lower minimum that it reaches with its electrons kept, either over less than 0.2 eV or, if that minimum is no hop away, by a way no higher than its lowest hop. Values are for the settled form unless they say otherwise. H was searched throughout one sphere, of radius 3.5 Å about an O, so its forms lie at different places. At +1 it's a hydroxyl. At −1 it was searched as H⁻ on metal, and separately as a hydroxyl beside two electrons that metals trap within 4.2 Å of the H, and a level takes the lower of those in each method unless it says otherwise. That second search mostly began by drawing two metals together as the O between them made way. It had no learned potential, hops or settling, so how fast its form arises is unknown, and charge 0 wasn't started from it. A formation energy has the Fermi level at the conduction edge, counts O from ½O₂ and H from ½H₂ at rest, and has Kumagai and Oba's correction for a charge's images. A level (q/q′) is the Fermi level at which those charges tie. Levels are counted from the same method's conduction edge in the perfect cell, with its atoms at rest, so a negative one is in the gap and a positive one in the band. That edge is at Γ, from a 2×2×2 mesh. Electrons that spread over more than a quarter of the atoms are the band's, and give no value. Atoms' shares and charges, lengths and harmonic wavenumbers are r²SCAN's. A free energy adds the ideal gas and three modes for each atom that comes or goes, and no other change in the film's vibrations or edges. To see whether the glass itself had relaxed, each full shell's form was undone, with any missing O put back in the best of up to 25 holes. A form one hop away wasn't, and may include such a gain. It's the end of one of the lowest few hops, and others may end lower. In, Ga and Zn count as bonded to O within 2.65, 2.35 and 2.5 Å, and to H within 2.45, 2.2 and 2.25. A bond to O is broken or made if it passes that by 0.15 Å on both sides. Coordinates are in Å from the O, the vacant site, the H or the middle of two H.", "film's_making": "The film is modelled by 8 cubic, periodic and stoichiometric cells of 174 atoms, with no surface and no hydrogen of their own. A learned potential cooled each from a melt, at 10 K/ps from 1,900 to 700 K, at no pressure. r²SCAN relaxed the cells to zero pressure, though a cube keeps a shear stress of about 1 GPa, and aged them: it put a vacancy (neutral, and +2) or a proton at each O, or a hydride beside each metal atom, relaxed, undid that and relaxed again, and kept any form that was over 0.04 eV lower with no O–O or metal–metal bond. A wider search can still find lower ones. A sputtered or ALD film isn't made so, and its structure may differ.", "known_errors": "At 34 sites r²SCAN's search was repeated with twice the effort and another seed. Of their 60 forms, 49 kept their energy within 0.05 eV. Seven came out lower, by up to 0.4 eV (about 30% of r²SCAN's gap), and four higher, by up to 0.75. Forms in five compositions were relaxed again in cells eight times as large, in r²SCAN at the lower cutoff and with no new search. Some bare vacancies then gave their electrons to the band, and fell by 0.4 to 1.5 eV (30% of r²SCAN's gap or more), so the small cell can hold forms that a film wouldn't. They were all three neutral ones whose filled level lay within 0.3 eV of the conduction edge, three of 13 from there to 0.7, and seven of nine at +1 within 0.6, but none of 13 deeper forms. With electrons kept at the defect, 39 levels moved by 0.05 eV (root mean square; 4% of that gap), and 81 formation energies by 0.06, but 20 others, in which more than five atoms move over 0.5 Å, by 0.18 (15%). At the same structures, 16 r²SCAN levels differed in VASP by 0.04 eV, and 40 formation energies by 0.07 (root mean squares; 3 and 5% of the gap). From each method's conduction edge, 29 levels lay on average 0.57 eV higher in r²SCAN than in the RPA with G₀W₀'s edge, and 0.40 higher in HSE06 (19 and 14% of G₀W₀'s gap). DD-PBE0's and HISS's differed from the RPA's by 2 and 5% of it (root mean squares), though their gaps are 17% wider. Those tests were made before the hydroxyl was searched at −1. With about twice the starts its energy stayed within 0.05 eV at 17 of 24 sites, fell at six, by up to 0.3 eV (about 25% of r²SCAN's gap), and rose at one, by 0.4. A site then also starts from the whole cell's other minima, which lowered about one in eight, by a median of 0.3 eV and up to 1.2. Others may be missed by as much. In cells eight times as large, 20 forms with two electrons trapped beside one H were relaxed again too. Five of the nine whose filled level lay over r²SCAN's conduction edge or within 0.3 eV of it gave them to the band, but none of 11 deeper ones. With their electrons kept, their levels moved by 0.05 eV (root mean square; 3% of r²SCAN's gap). With the hydroxyl, 13 r²SCAN levels differed in VASP by 0.02 eV (2% of the gap), and 11 lay on average 0.57 eV over the RPA's, HSE06's 0.36 over, DD-PBE0's 0.04 under and HISS's 0.06 over (19, 12, 1 and 2% of G₀W₀'s gap). The correction for images puts its whole charge at the H, which by a model of two point charges lowers its level by about 0.02 eV.", "lab_check": "We found no measured thermodynamic level or formation energy of this defect in an amorphous film, so those and their trends with composition are unchecked. r²SCAN and HSE06 make H a shallow donor in crystalline ZnO, In₂O₃ and β-Ga₂O₃, as H or muonium is observed to be, while DD-PBE0 and HISS put its (+1/−1) level 0.3 eV under β-Ga₂O₃'s conduction edge. In dense amorphous InGaZnO₄ each method makes the lowest H⁺ stabler than the lowest H⁻ up to the conduction edge, in all eight cells, and in HSE06 no neutral atom was stable at any of 58 sites, as measured carriers and muons imply. A hydroxyl beside two trapped electrons, which was searched after that check, is stabler than the cell's lowest H⁺ at the edge in one of them in DD-PBE0 and HISS, and in none in r²SCAN or HSE06. With no bar set, H⁻'s filled level there (at the 50 or so sites where it stood out from the valence band) was on average 27% shallower in HSE06 than a measured state that grows with H but may be OH's, and 3 to 6% deeper in HISS and DD-PBE0. Five of hydrogen's harmonic wavenumbers in crystalline ZnO and In₂O₃ were 5.3% from measured ones in r²SCAN (root mean square, with the stretches' anharmonicity taken out), which just misses our bar of 5%. HSE06's gap of amorphous InGaZnO₄ is 21% under measured ones, and DD-PBE0's and HISS's are 8 to 9% over.", "cell": {"atoms": "In36 Ga24 Zn12 O102", "side_Å": 13.09, "film's_density_g/cm³": 6.15}, "site": "cell 6, site 85, an O that was chosen at random, apart from its cell's others", "cell's_gap_eV": {"r²SCAN": 1.32, "HSE06": 2.42, "DD-PBE0": 3.28, "HISS": 3.38, "HSE06, relaxed": 2.48}, "calculated_static_permittivity_in_the_correction": 14.0, "charges": [{"charge": "+1", "starting_structures": "49, of which 13 went to another place or bonding", "hydrogen_is": "a hydroxyl", "hydrogen": [{"nearest_O_Å": 0.978, "next_O_Å": 1.79, "between_those_O_Å": 2.66, "nearest_O's_metals": "Zn at 2.14 Å (5 O), In at 2.18 Å (5 O), In at 2.36 Å (6 O), In at 2.50 Å (6 O)", "Bader_charge_e": 0.59}], "from_the_chosen_site_Å": 3.22, "film's_change": {"furthest_move": "In by 0.33 Å"}, "atoms_within_3.5_Å_xyz": "H 0.00 0.00 0.00; O 0.95 0.22 0.04; O -1.65 0.52 -0.44; O -0.55 -1.72 1.46; In -0.31 1.88 -1.34; In 1.58 -1.31 1.45; In -2.10 -0.32 1.45; O 0.03 -1.79 -1.91; Zn -1.60 -0.81 -1.98; In 1.93 -0.80 -1.85; Zn 1.88 1.86 1.05; O 1.27 1.21 -2.44; O 0.46 3.03 0.24; O 2.43 -2.12 -0.24; O -2.00 1.66 2.11; O 2.74 0.40 1.97", "H's_wavenumbers_cm⁻¹": [3439, 1043, 780], "formation_energy_eV": {"r²SCAN": -0.65, "HSE06": -0.51, "DD-PBE0": -0.15, "HISS": -0.16, "HSE06, relaxed": -0.44}, "of_which_the_images'_correction_in_r²SCAN_eV": 0.1, "to_add_for_a_free_energy_eV": {"for its H, against 0.05 bar of H₂": {"100 °C": 0.44}}}, {"charge": "0", "searched_without": "any start from the hydroxyl beside trapped electrons, which with one electron may be a form too, and the lowest", "starting_structures": "2, of which 1 trapped their charge elsewhere in the film and 1 gave electrons to the conduction band", "no_form": "r²SCAN found none here, and the hybrids weren't tried."}, {"charge": "−1", "searched_as": "H⁻ on metal", "starting_structures": "45, of which 10 went to another place or bonding and 12 gave electrons to the conduction band", "hydrogen_is": "H on metal", "hydrogen": [{"nearest_O_Å": 2.673, "its_metals": "Zn at 1.71 Å (3 O), In at 1.86 Å (4 O)", "Bader_charge_e": -0.44}], "from_the_chosen_site_Å": 2.74, "film's_change": {"furthest_move": "O by 1.81 Å", "move_over_0.5_Å": "4 O and 1 In", "bonds_broken": "2 In–O, 1 Ga–O and 2 Zn–O", "bonds_made": "2 In–O and 2 Ga–O"}, "atoms_within_3.5_Å_xyz": "H 0.00 0.00 0.00; Zn 0.93 -1.43 0.09; In -0.87 1.06 -1.24; In 0.51 1.50 2.06; O -1.16 0.25 2.39; O 0.27 2.73 -0.45; O -2.02 -1.96 -0.06; O 2.77 -0.71 -0.12; O 1.65 -0.23 2.34; O -0.11 0.15 -2.94; O 0.55 -2.62 -1.47; O -2.93 0.58 -1.01; O 0.85 -2.76 1.55; In -2.34 -1.36 1.90", "H's_wavenumbers_cm⁻¹": [1574, 840, 606], "formation_energy_eV": {"r²SCAN": 1.51, "HSE06": 1.29, "DD-PBE0": 0.91, "HISS": 0.89, "HSE06, relaxed": 1.26}, "of_which_the_images'_correction_in_r²SCAN_eV": 0.09, "a_lower_form_one_hop_away": {"hop": "H moves among the metals", "barrier_in_r²SCAN_eV": 0.72, "formation_energy_eV": {"r²SCAN": 1.23, "HSE06": 1.03, "DD-PBE0": 0.64, "HISS": 0.57, "HSE06, relaxed": 0.99}}, "to_add_for_a_free_energy_eV": {"for its H, against 0.05 bar of H₂": {"100 °C": 0.3}}}, {"charge": "−1", "searched_as": "a hydroxyl beside two trapped electrons", "starting_structures": "102, of which 50 gave electrons to the conduction band, 7 went to another place or bonding and 2 trapped their charge elsewhere in the film. The structure given was relaxed from a minimum of another search in this cell", "hydrogen_is": "a hydroxyl", "hydrogen": [{"nearest_O_Å": 0.998, "next_O_Å": 1.7, "between_those_O_Å": 2.69, "nearest_O's_metals": "Ga at 1.91 Å (4 O), In at 2.35 Å (4 O), In at 2.61 Å (6 O)", "Bader_charge_e": 0.6}], "trapped_electrons": {"of_the_highest_filled_level": "In with 4 O has 19% (and gains 0.56 e), In with 5 O has 14% (and gains 0.43 e)", "closest_of_those_metals": "In–In at 2.81 Å, against 3.29 in the perfect film"}, "from_the_chosen_site_Å": 3.27, "film's_change": {"furthest_move": "O by 0.83 Å", "move_over_0.5_Å": "3 O and 1 In", "bonds_broken": "1 In–O", "bonds_made": "1 Zn–O"}, "atoms_within_3.5_Å_xyz": "H 0.00 0.00 0.00; O -0.18 0.82 -0.55; O 0.14 -1.37 0.99; Ga 1.41 0.91 -1.59; Ga -1.70 -1.09 1.49; In -0.26 1.83 1.86; O 1.87 -0.92 -1.60; In -1.88 -0.07 -1.90; O -2.06 0.71 1.58; In 0.45 -2.61 -0.69; O -0.55 -1.68 -2.26; O -2.37 -1.84 0.02; O 0.40 0.43 3.28; In 1.28 -1.40 2.75; O 2.96 1.35 -0.74", "H's_wavenumbers_cm⁻¹": [3054, 1167, 1096], "trapped_electrons'_Kohn–Sham_level_eV": {"r²SCAN": -0.08, "HSE06": -0.58, "DD-PBE0": -1.33, "HISS": -1.01, "HSE06, relaxed": -0.81}, "formation_energy_eV": {"r²SCAN": 0.93, "HSE06": 0.72, "DD-PBE0": 0.39, "HISS": 0.68, "HSE06, relaxed": 0.65}, "of_which_the_images'_correction_in_r²SCAN_eV": 0.07, "to_add_for_a_free_energy_eV": {"for its H, against 0.05 bar of H₂": {"100 °C": 0.45}}, "relaxed_at_+1,_in_r²SCAN_at_the_lower_cutoff": {"over_the_form_given_at_+1_eV": 0.14, "film's_furthest_atom_from_its_first_place_Å": 0.39}}], "level_(+1/−1)_from_the_conduction_edge_eV": {"r²SCAN": 0.79, "HSE06": 0.61, "DD-PBE0": 0.27, "HISS": 0.42, "HSE06, relaxed": 0.55}, "that_level_with_each_form_at_−1_eV": {"searched as H⁻ on metal": {"r²SCAN": 1.08, "HSE06": 0.9, "DD-PBE0": 0.53, "HISS": 0.53, "HSE06, relaxed": 0.85}, "searched as a hydroxyl beside two trapped electrons": {"r²SCAN": 0.79, "HSE06": 0.61, "DD-PBE0": 0.27, "HISS": 0.42, "HSE06, relaxed": 0.55}}, "that_level_with_the_lower_forms_one_hop_away_eV": {"r²SCAN": 0.79, "HSE06": 0.61, "DD-PBE0": 0.27, "HISS": 0.37, "HSE06, relaxed": 0.55}, "stable_charge_at_the_conduction_edge,_before_any_hop": {"r²SCAN": "+1", "HSE06": "+1", "DD-PBE0": "+1", "HISS": "+1", "HSE06, relaxed": "+1"}, "those_methods_agree_on_it": true, "notes": ["In the second form at −1, in r²SCAN, the highest filled level lies over the conduction edge or within 0.3 eV of it, so in a larger cell the band may take its electrons."], "note_on_the_runs": "A run of rough relaxations has up to four, with the time of all and the steps of the longest.", "run_times": ["rough r²SCAN relaxations of a search, in our DFT code, 28 runs (174 to 175 atoms): 59 to 854 s each on 8 vCPUs (AMD EPYC, Intel Xeon).", "relaxations with a learned potential, and not DFT, 2 runs (175 atoms): 8 s each on one shared H100.", "r²SCAN relaxation and single point, in our DFT code, 5 runs (174 to 175 atoms): 197 to 296 s each on 8 vCPUs (AMD EPYC, Intel Xeon).", "single points in HSE06, DD-PBE0, HISS, with the search for lower states, in our DFT code, 2 runs (175 atoms): 682 to 1,639 s each on 16 vCPUs (AMD EPYC, Intel Xeon).", "HSE06 relaxation and single point, in our DFT code, 2 runs (175 atoms): 29 to 30 s each on one H100.", "r²SCAN force constants by finite differences, in our DFT code, 3 runs (175 atoms): 206 to 628 s each on 8 vCPUs (AMD EPYC, Intel Xeon).", "rough r²SCAN relaxations of a search, in our DFT code, 31 runs (174 to 175 atoms): 136 to 2,337 s each on 4 vCPUs (AMD EPYC, Intel Xeon).", "HSE06 relaxation and single point, in our DFT code (175 atoms): 889 s on 16 vCPUs (Intel Xeon).", "the molecule H₂ in each method, in our DFT code (2 atoms): 179 s on 8 vCPUs (AMD EPYC).", "single points in HSE06, DD-PBE0, HISS, with the search for lower states, in our DFT code (175 atoms): 58 s on one H100.", "single points in HSE06, DD-PBE0, HISS, with the search for lower states, in our DFT code (174 atoms): 38 s on one H200.", "HSE06 relaxation and single point, in our DFT code (174 atoms): 22 s on one H200.", "single points in r²SCAN, HSE06, DD-PBE0, HISS, with the search for lower states, in our DFT code (174 atoms): 124 s on one H200.", "single points in HSE06, with the search for lower states, in our DFT code (174 atoms): 36 s on one H200."]}